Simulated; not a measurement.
{"formula": "MgZnGe2O6", "space_group": "C2/c", "property": "relaxed structure and formation energy", "method": {"name": "r²SCAN", "program": "dft", "known_error": "On oxides and halides in our tests, it missed measured formation enthalpies by 0.07 eV per atom and volumes by 1% on average. Its competing phases and elements may have used any of our builds. Put on one zero, their energies agreed within 0.13 meV per atom in nine of ten, but about one magnetic run in fifty ended in another state."}, "notes": ["A learned potential took the relaxation's first steps, and DFT finished it. No distortion of lower symmetry was looked for, except any that an order of spins or orbitals brings, so the crystal may be unstable against one.", "The hull is built from a list of measured and predicted phases of these elements, in the same method. Most of those were relaxed by a learned potential and then loosely by DFT, which in a few left the potential's cell as it was.", "A label such as O1 counts that element's sites, in the structure's order.", "The formation energy is relative to hcp Mg, hcp Zn, diamond Ge and O₂ molecules.", "Our list of phases has no other structure of this formula, so none was compared.", "The gap in r²SCAN is typically 20 to 30% too narrow, by our tests."], "structure": {"cell": {"a": 9.701, "b": 9.017, "c": 5.175, "beta": 102.51}, "sites": [["Mg", "4e", 0, 0.0931, 0.25], ["Zn", "4e", 0, 0.7343, 0.25], ["Ge", "8f", 0.1998, 0.4067, 0.2802], ["O", "8f", 0.1164, 0.0873, 0.6323], ["O", "8f", 0.1168, 0.2551, 0.1152], ["O", "8f", 0.1401, 0.4327, 0.5823]], "relaxed_in": "r²SCAN", "before_relaxation": {"source": "a calculated one from the Alexandria database", "space_group": "C2/c", "cell": {"a": 9.87, "b": 9.194, "c": 5.265, "beta": 103.5}, "sites": [["Mg", "4e", 0, 0.0942, 0.25], ["Zn", "4e", 0, 0.7375, 0.25], ["Ge", "8f", 0.2007, 0.4078, 0.2759], ["O", "8f", 0.1155, 0.0864, 0.6334], ["O", "8f", 0.1166, 0.2557, 0.1159], ["O", "8f", 0.1416, 0.4343, 0.5742]]}}, "values": {"formation_energy_eV_per_atom": -2.047, "energy_above_hull_meV_per_atom": 20, "cohesive_energy_eV_per_atom": 4.85, "band_gap_eV": 3.22, "gap_is_direct": false, "least_direct_gap_eV": 3.41, "density_g_per_cm3": 4.97, "volume_Å3_per_atom": 11.05, "magnetic_order": "none", "dimensions_of_bonding": 3, "is_polar": false, "nearest_neighbours_Å": {"Ge–O": 1.72, "Zn–O": 1.98, "Mg–O": 2.06}, "neighbours": {"Mg": "6 O (4 at 2.06 and 2 at 2.14 Å) [MgO₆ octahedron, angles 81 to 97°]", "Zn": "6 O (2 at 1.98, 2 at 2.13 and 2 at 2.32 Å) [ZnO₆ octahedron, uneven bonds, angles 82 to 99°]", "Ge": "4 O (1 at 1.72, 1 at 1.74 and 2 at 1.80 Å) [GeO₄ tetrahedron, angles 105 to 120°]", "O1": "1 Ge at 1.74 Å, 2 Mg at 2.06 and 2.14 Å and 1 Zn at 2.13 Å", "O2": "1 Ge at 1.72 Å, 1 Zn at 1.98 Å and 1 Mg at 2.06 Å", "O3": "2 Ge at 1.80 Å (118° apart) and 1 Zn at 2.32 Å"}, "shortest_distances_of_other_pairs_Å": {"Mg–Zn": 3.02, "Mg–Mg": 3.08, "Ge–Ge": 3.09, "Zn–Ge": 3.26, "Mg–Ge": 3.36}, "lowest_mixture_of_other_formulas": [{"formula": "MgZnGeO4", "space_group": "P4_122", "share_of_atoms": 0.7, "formation_energy_eV_per_atom": -2.175, "structure_is_from": "OQMD"}, {"formula": "GeO2", "space_group": "P4_2/mnm", "share_of_atoms": 0.3, "formation_energy_eV_per_atom": -1.818, "structure_is_from": "the Materials Project"}], "energy_above_that_mixture_meV_per_atom": 20}, "notes_on_the_results": {"notes": ["Through its 6 O, Mg shares edges with 2 Mg and 3 Zn, and corners with 6 Ge. Through its 6 O, Zn shares edges with 3 Mg, and corners with 8 Ge. Through its 4 O, Ge shares corners with 3 Mg, 4 Zn and 2 Ge (Ge–O–Ge 118°).", "No moments survive from a start with parallel spins.", "The band gap is indirect, from the zone-boundary point k = (1, 0, 0) to Γ. The least direct gap lies at Γ. Here k is in the reciprocal axes of the conventional cell."]}, "run_times": {"relaxation_and_ground_state": ["The learned potential PET-MAD, first guess at the structure, which DFT may not use (20 atoms): 11 s on 4 vCPUs (AMD EPYC).", "r²SCAN single point (20 atoms, 48 k-points, spin-polarised): 37 s on 4 vCPUs (AMD EPYC).", "r²SCAN single point (20 atoms, 196 k-points): 8 s on 16 vCPUs (AMD EPYC).", "r²SCAN relaxation (20 atoms, 48 k-points, 6 steps): 17 s on 16 vCPUs (Intel Xeon).", "r²SCAN single point with band energies (20 atoms, 48 k-points, bands at 90 k-points): 9 s on 16 vCPUs (AMD EPYC).", "r²SCAN single point with band energies (20 atoms, 48 k-points, bands at 11 k-points): 27 s on 4 vCPUs (AMD EPYC).", "Together these used 14 vCPU-minutes."]}}